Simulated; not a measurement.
{"formula": "ZrNiAl2", "space_group": "R-3m", "property": "optical response and colour of a metal", "method": {"name": "r²SCAN", "program": "dft", "known_error": "In our tests on 21 metals, its reflectance near 633 nm missed the measured one by 4 percentage points in the median, but by 19 to 28 in copper, TiN and AuAl₂, and in an earlier test by 38 in VN."}, "notes": ["The spectrum is that of independent particles, without local fields or spin–orbit coupling. The free electrons' damping isn't calculated, but taken as 0.1 eV. The transitions between bands are smeared by 0.1 eV, and their lifetimes, which would smooth peaks and dips, are left out.", "A reflectance is a flat surface's at normal incidence, and the colour is that of its mirror reflection in daylight. They and ε are means over polarisations. The film is free-standing and has that mean ε, and the sunlight is AM1.5G. The sphere is far smaller than the wavelength, and a value for a range is a mean over photon energy.", "These are the figures of the magnetic order that is given, and can change much with that order. The plasma energy and colour can be far off if the moments are false.", "The lowest plasmon is taken as the first energy at which ε₁ rises through zero with an ε₂ under 2, or under 5 if that zero is sharp. The strongest peak of energy loss can lie far higher. Over 8 eV ε₁ often grazes zero, so the plasmon can be many eV wide, and another zero could have counted. Its energy hasn't been tested against measurement."], "caution": "The crystal's structure or ground state is in some doubt; see the notes after the results.", "structure": {"cell": {"a": 5.21, "c": 23.804}, "sites": [["Zr", "3a", 0, 0, 0], ["Zr", "6c", 0, 0, 0.144], ["Ni", "3b", 0, 0, 0.5], ["Ni", "6c", 0, 0, 0.3348], ["Al", "18h", 0.1659, 0.8341, 0.2519]], "relaxed_in": "r²SCAN", "starting_structure": "a calculated one from the Alexandria database"}, "values": {"unscreened_plasma_energy_of_free_electrons_eV": 3.27, "least_unscreened_plasma_energy_over_polarisations_eV": 3.2, "polarisation_of_plasmon_and_onset": "none, as they are those of the mean ε", "lowest_plasmon_eV": 16.98, "interband_onset_eV": null, "reflectance_percent": {"450 nm": 52, "550 nm": 49, "633 nm": 49, "650 nm": 49}, "permittivity_at_633_nm": {"ε1": 4.3, "ε2": 18}, "interband_ε2": {"0.5 eV": 57, "0.75 eV": 46, "1 eV": 26, "1.25 eV": 22, "1.5 eV": 21, "2 eV": 18, "3 eV": 14, "5 eV": 11}, "colour_CIELAB": {"L*": 76, "a*": -1, "b*": -2, "C*": 2}, "sunlight_absorbed_by_an_opaque_piece_percent": 46, "daylight_through_a_10_nm_film_percent": 23, "width_of_hyperbolic_range_eV": 0.0, "absorption_of_a_small_sphere_in_water_um2_per_um3": {"400 to 700 nm": 13, "700 to 1350 nm": 6.1}, "mean_interband_ε2_from_800_to_2500_nm": 32}, "ground_state": {"method": "r²SCAN", "program": "dft", "energy_above_hull_meV_per_atom": 41, "magnetic_order": "ferromagnetic", "kind_of_order_is_decided_in_this_method": false}, "notes_on_the_results": {"notes": ["The free electrons' plasma energy is 3.27 eV (3.2 across c and 3.4 along c). The mean ε₁ first rises through zero at 1.17 eV, but with an ε₂ of 22 that is too damped to count as a plasmon. The lowest zero that is sharp, or has little loss, is the plasmon at 16.98 eV.", "The mean ε₂ of the transitions between bands is already over 1 at 0.3 eV, the lowest energy that is looked at, so no onset is given. A clear window, in which it stays under 1 just above the plasmon, is looked for only where the plasmon lies under 5 eV.", "At 633 nm, depending on the polarisation, it reflects 47% across c and 53% along c, a contrast of 6 points.", "The absorption of a small sphere of it in water has no strong, clear peak between 0.5 and 5 eV, but rises to 47 μm² per μm³ by 5 eV. The sphere's plasmon needs ε₁ near −3.5 and a small ε₂.", "From 2.58 eV to 3.51 eV, ε₁ is negative for one polarisation and positive for another, and that is the widest of several such stretches. But to count as hyperbolic it has to be larger in size than ε₂ in both, and no such range is 0.05 eV wide. Within that stretch it comes nearest at 2.70 eV, where ε is 2.0 + 17i across c and −2.2 + 21i along c.", "The remaining notes are on the crystal's structure and ground state.", "Another structure of this formula, one from Alexandria in space group Cmcm, lies 35 meV per atom below the crystal.", "The magnetic order is undecided, since the lowest states are too close to rank with confidence. DFT often gives a metal weak moments that the real one lacks, so this one's may not be real."]}, "run_times": {"this_property": ["r²SCAN single point with independent-particle optics (12 atoms, 784 k-points, 143 bands, k·p interpolation between the k-points, spin-polarised): 68 s on 16 vCPUs (AMD EPYC)."]}}